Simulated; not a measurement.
{"formula": "MgAs4", "space_group": "P4_12_12", "property": "piezoelectric response", "method": {"name": "r²SCAN, from the Berry phases and stresses of strained cells, the Born charges and the vibrations at Γ, at 0 K", "program": "dft", "known_error": "In our tests of r²SCAN on three crystals like wurtzite, d₃₃ was 2 to 20% from the measured one, and a soft crystal's coefficients, or those whose electrons' and atoms' parts largely cancel, can be much further off."}, "notes": ["The coefficients are the independent ones of one domain, in Voigt's notation, with x along a and y in the plane of a and b. e is for a held strain, and d for a free crystal.", "The remaining notes are on the crystal's structure and ground state.", "The gap in r²SCAN is typically 20 to 30% too narrow, by our tests."], "values": {"largest_longitudinal_e_C_per_m2": 0.0, "largest_longitudinal_d_pC_per_N": 0.0, "largest_shear_d_pC_per_N": 3.1, "size_of_hydrostatic_d_pC_per_N": 0.0, "largest_longitudinal_g_mV_m_per_N": 0.0, "largest_thickness_coupling_k2_percent": 0.0, "largest_shear_thickness_coupling_k2_percent": 0.1, "largest_clamped_film_e31f_C_per_m2": 0.1, "largest_harvesting_figure_GPa": 0.1, "e_C_per_m2": {"e14": -0.1}, "d_pC_per_N": {"d14": -3.1}, "elastic_constants_GPa": {"C11": 78.7, "C12": 36.5, "C13": 29.1, "C33": 96.4, "C44": 31.6, "C66": 39.7}}, "structure": {"cell": {"a": 5.435, "c": 15.895}, "sites": [["Mg", "4a", 0.1974, 0.1974, 0], ["As", "8b", 0.0205, 0.9007, 0.1251], ["As", "8b", 0.0692, 0.676, 0.7975]], "relaxed_in": "r²SCAN", "starting_structure": "a measured one from the Crystallography Open Database"}, "ground_state": {"method": "r²SCAN", "program": "dft", "energy_above_hull_meV_per_atom": 0, "magnetic_order": "none"}, "notes_on_the_results": {"notes": ["Its symmetry allows a shear response alone, and no longitudinal one. Of e₁₄, −0.10 comes from the electrons with the atoms held, and 0.00 from the atoms' shifts.", "A plate's most nearly longitudinal thickness vibration has a coupling k² of under 0.1%, however the plate is cut. A shear thickness vibration's k² is up to 0.1%, with the normal along (x, y, z) = (0.51, 0.51, 0.69). Its motion is along (x, y, z) = (0.71, −0.71, 0.00), with an e of 0.05 C/m² in size and a stiffness at zero field of 26.1 GPa. The static permittivity along that normal is 14.0.", "In a film that its substrate holds in the plane, the transverse coefficient e₃₁,f, which is the charge on its faces for a stretch in the plane, is up to 0.10 C/m² in size, with the film's normal along (x, y, z) = (0.39, 0.91, 0.11). With that normal, e₃₁,f is +0.10 C/m² for a stretch along (x, y, z) = (0.62, −0.35, 0.70), against −0.09 for one across that. Of the +0.10, +0.10 comes from the electrons with the atoms held, and 0.00 from the atoms' shifts. The harvesting figure e₃₁,f²/ε is up to 0.1 GPa, with the normal along (x, y, z) = (0.39, 0.91, 0.12), where the film's relative permittivity is 15.4.", "The largest shear coefficient of any cut is 3.1 pC/N in size, with the field along any direction normal to c, and the shear in the plane normal to the field. The crystal isn't polar, so an equal pressure on all sides gives no polarisation."]}, "run_times": {"this_property": ["r²SCAN DFPT Γ-point phonons, permittivity and Born charges with their ground state (20 atoms, 50 k-points, further k-points of its own for the field's response): 3.2 min on 16 vCPUs (AMD EPYC).", "r²SCAN single point with Berry-phase polarisation (20 atoms, 108 k-points): 4.2 min on 4 vCPUs (AMD EPYC).", "r²SCAN single point with Berry-phase polarisation, 4 runs (20 atoms, 108 k-points): 1.8 to 2.7 min each on 16 vCPUs, summing to 9.2 min.", "Together these used 3.6 vCPU-hours."]}}